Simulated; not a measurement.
{"formula": "WPd5Cu4", "space_group": "P4/mmm", "property": "plasma frequency and Fermi velocity", "method": {"name": "r²SCAN", "program": "The DFT code and BoltzTraP2 26.3.1", "known_error": "In our tests on 28 metals, its plasma frequencies missed the measured ones by 13% in the median and were mostly too high, most of all in the magnets Fe and FeSn, at 1.7 and 2.6 times the measured."}, "notes": ["BoltzTraP2 interpolated the bands from 390 irreducible k-points. The sums over the Fermi surface are at 300 K, without spin–orbit coupling. The plasma frequency is Drude's, unscreened. All electrons are taken to have one mean free path λ, which isn't calculated. Correlations that make electrons heavier are left out."], "values": {"plasma_frequency_eV": 5.32, "rms_fermi_velocity_1e5_m_per_s": 5.48, "resistivity_times_mean_free_path_1e-16_ohm_m2": 10.5, "lowest_plasma_frequency_eV": 4.28, "highest_plasma_frequency_eV": 5.78, "resistivity_times_mean_free_path_along_best_axis_1e-16_ohm_m2": 8.73, "resistivity_times_mean_free_path_along_worst_axis_1e-16_ohm_m2": 17.4}, "structure": {"cell": {"a": 2.792, "c": 17.45}, "sites": [["W", "1a", 0, 0, 0], ["Pd", "1d", 0.5, 0.5, 0.5], ["Pd", "2h", 0.5, 0.5, 0.109], ["Pd", "2h", 0.5, 0.5, 0.306], ["Cu", "2g", 0, 0, 0.2101], ["Cu", "2g", 0, 0, 0.4031]], "relaxed_in": "r²SCAN", "starting_structure": "a calculated one from the Alexandria database"}, "ground_state": {"method": "r²SCAN", "program": "dft", "energy_above_hull_meV_per_atom": 32, "magnetic_order": "none"}, "notes_on_the_results": {"notes": ["The plasma frequency is 5.78 eV in the ab plane and 4.28 along c, with a root mean square of 5.32. On their own k-mesh, these sums have 0.49 states per eV and atom at the Fermi level.", "The resistivity times λ is 8.73 × 10⁻¹⁶ Ω m² in the ab plane and 17.4 along c, with a harmonic mean of 10.5."]}, "run_times": {"this_property": ["r²SCAN single point with band energies (10 atoms, 392 k-points, bands at 77 k-points): 20 s on 4 vCPUs (AMD EPYC).", "r²SCAN single point with band energies, 4 runs (10 atoms, 392 k-points): from 12 s (bands at 180 k-points) to 15 s (bands at 320 k-points) on 16 vCPUs (AMD EPYC), summing to 57 s.", "BoltzTraP2, band interpolation and Boltzmann transport, 3 runs (10 atoms, 12 bands): from 7 s (77 irreducible k-points) to 9 s (390 irreducible k-points) on 4 vCPUs (Intel Xeon), summing to 24 s.", "Together these used 18 vCPU-minutes."]}}